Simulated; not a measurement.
{"formula": "HfTiMoRh", "space_group": "P4mm", "property": "optical response and colour of a metal", "method": {"name": "r²SCAN", "program": "dft", "known_error": "In our tests on 21 metals, its reflectance near 633 nm missed the measured one by 4 percentage points in the median, but by 19 to 28 in copper, TiN and AuAl₂, and in an earlier test by 38 in VN."}, "notes": ["The spectrum is that of independent particles, without local fields or spin–orbit coupling. The free electrons' damping isn't calculated, but taken as 0.1 eV. The transitions between bands are smeared by 0.1 eV, and their lifetimes, which would smooth peaks and dips, are left out.", "A reflectance is a flat surface's at normal incidence, and the colour is that of its mirror reflection in daylight. They and ε are means over polarisations. The film is free-standing and has that mean ε, and the sunlight is AM1.5G. The sphere is far smaller than the wavelength, and a value for a range is a mean over photon energy. The dip is the lowest clear local minimum from 390 to 750 nm, and its place is only rough.", "The lowest plasmon is taken as the first energy at which ε₁ rises through zero with an ε₂ under 2, or under 5 if that zero is sharp. The strongest peak of energy loss can lie far higher. Over 8 eV ε₁ often grazes zero, so the plasmon can be many eV wide, and another zero could have counted. Its energy hasn't been tested against measurement."], "values": {"unscreened_plasma_energy_of_free_electrons_eV": 4.57, "least_unscreened_plasma_energy_over_polarisations_eV": 4.2, "polarisation_of_plasmon_and_onset": "across c", "lowest_plasmon_eV": 12.71, "interband_onset_eV": null, "reflectance_percent": {"450 nm": 52, "550 nm": 56, "633 nm": 58, "650 nm": 58}, "permittivity_at_633_nm": {"ε1": 0.06, "ε2": 24}, "dip_in_reflectance": {"wavelength_nm": 390, "reflectance_percent": 48}, "interband_ε2": {"0.5 eV": 81, "0.75 eV": 65, "1 eV": 51, "1.25 eV": 36, "1.5 eV": 29, "2 eV": 24, "3 eV": 17, "5 eV": 13}, "colour_CIELAB": {"L*": 80, "a*": 0, "b*": 4, "C*": 4}, "sunlight_absorbed_by_an_opaque_piece_percent": 38, "daylight_through_a_10_nm_film_percent": 19, "width_of_hyperbolic_range_eV": 0.0, "absorption_of_a_small_sphere_in_water_um2_per_um3": {"400 to 700 nm": 13, "700 to 1350 nm": 4.2}, "mean_interband_ε2_from_800_to_2500_nm": 51}, "structure": {"cell": {"a": 3.195, "c": 6.432}, "sites": [["Hf", "1a", 0, 0, 0], ["Ti", "1a", 0, 0, 0.4962], ["Mo", "1b", 0.5, 0.5, 0.2651], ["Rh", "1b", 0.5, 0.5, 0.7446]], "relaxed_in": "r²SCAN", "starting_structure": "a calculated one from the Alexandria database"}, "ground_state": {"method": "r²SCAN", "program": "dft", "energy_above_hull_meV_per_atom": 46, "magnetic_order": "none"}, "notes_on_the_results": {"notes": ["The free electrons' plasma energy is 4.57 eV (4.7 across c and 4.2 along c). The plasmon is given for light polarised across c, where the crystal conducts best. That polarisation's ε₁ first rises through zero at 2.83 eV, but with an ε₂ of 17 that is too damped to count as a plasmon. The lowest zero that is sharp, or has little loss, is the plasmon at 12.71 eV.", "For light polarised across c, the ε₂ of the transitions between bands is already over 1 at 0.3 eV, the lowest energy that is looked at, so no onset is given. A clear window, in which it stays under 1 just above the plasmon, is looked for only where the plasmon lies under 5 eV.", "At 633 nm, by axis, ε is −4.0 + 22i across c and 8.3 + 28i along c. Depending on the polarisation, it reflects 59% across c and 55% along c, a contrast of 3 points by the unrounded values.", "The absorption of a small sphere of it in water has no strong, clear peak between 0.5 and 5 eV, but rises to 40 μm² per μm³ by 5 eV. The sphere's plasmon needs ε₁ near −3.5 and a small ε₂.", "From 1.23 eV to 2.45 eV, ε₁ is negative for one polarisation and positive for another, and that is the widest of several such stretches. But to count as hyperbolic it has to be larger in size than ε₂ in both, and no such range is 0.05 eV wide. Within that stretch it comes nearest at 1.77 eV, where ε is −7.2 + 25i across c and 7.2 + 25i along c."]}, "run_times": {"this_property": ["r²SCAN single point with independent-particle optics (4 atoms, 968 k-points, 484-point k-mesh for the optics, 76 bands, k·p interpolation between the k-points): 55 s on 4 vCPUs (AMD EPYC)."]}}